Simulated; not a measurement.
{"material": "amorphous SiO₂/largely crystalline HfO₂ with an oxide layer of 75% Al and 25% Ca", "family": "dipole layers between amorphous silica and largely crystalline hafnia", "design": {"dopant": "Ca", "codopant": "Al", "share": 75}, "added_cations_1e14_per_cm2": {"Al": 5.44, "Ca": 1.81}, "method": "Learned potentials made this structure. NEP89 quenched the two films, and PET-MAD relaxed them, and then, with every mass set to 25 u, melted the middle of the stack at 5000 K, held it at 3200 K for 4.5 ps, cooled it to 1400 K in 9 ps and then to 100 K, and relaxed it. r²SCAN at 500 eV (PAW, Γ point, dipole correction) then relaxed it for up to 12 steps, towards 0.12 eV/Å. Atoms tagged 0 stayed where the potentials put them, and those tagged 2 moved as one body. The undoped stacks' and crystalline oxides' values were calculated beforehand in the DFT code, with the same PAW files. A threshold shift is the vacuum step of a blank, which is the same stack with a layer of HfO₂, less this stack's.", "check_against_measurements": "This method missed its check: for six elements, differences between mean shifts were 0.32 V off, where 0.25 was allowed and predicting no change gives 0.44. That supports a large change's direction, and not its size. The other quantities are unchecked. Measured with Al alone, in other stacks: +40 mV for each 10¹⁴/cm² (Suarez-Segovia et al., IEEE Electron Device Letters), and +0.12 V for 0.56 nm of its oxide (Zheng et al., IEEE Transactions on Electron Devices, 2022). No measured shift was compared for Ca.", "limits": "There is no silicon channel, gate metal or fixed charge, and the layer was put at the interface by hand. The potentials have no explicit long-range electrostatics. PET-MAD's energies favour large dipoles more than r²SCAN's do, so it probably exaggerates differences between layers. The slab's free faces can set its gap. The melt's height is fixed by an assumed volume for each oxide, which the added thickness mostly repeats.", "note": "This is one small glass. Its step scatters from glass to glass by 0.6 to 1.2 V, depending on the layer, so only the mean of many is a prediction. A state's shares are as the DFT code divides it among the atoms, and another division would give other shares.", "zero_of_the_shifts": "The blank only adds HfO₂ to HfO₂, which should shift nothing, yet its vacuum step lies 0.26 ± 0.05 V from that of the stack with no layer, for an unknown cause. So the zero of these shifts is unsure by about that much, and those from the blank were mostly more negative than the measured ones. This layer's mean shift is negative from the blank and positive from the stack with no layer, so the calculation doesn't show which way it moves a threshold.", "threshold_shift_of_all_cells_V": {"mean": -0.211, "standard_error": 0.076, "cells": 126, "mean_from_the_stack_with_no_layer": 0.06}, "r2SCAN": {"vacuum_step_hafnia_less_silica_eV": -0.879, "slab_gap_eV": 4.497, "highest_filled_state_shares": {"O": 0.95, "Si": 0.0, "Hf": 0.04, "Al": 0.0, "Ca": 0.0}, "lowest_empty_state_shares": {"O": 0.4, "Si": 0.0, "Hf": 0.6, "Al": 0.0, "Ca": 0.0}, "threshold_shift_V": -0.746, "largest_force_left_eV_per_angstrom": 0.12, "dopants": {"Al": {"effective_coordination_number": 4.09, "oxygen_bond_angstrom": 1.78, "share_of_its_oxygens_on_Si": 0.35, "share_of_its_oxygens_on_Hf": 0.55}, "Ca": {"effective_coordination_number": 4.74, "oxygen_bond_angstrom": 2.337, "share_of_its_oxygens_on_Si": 0.6, "share_of_its_oxygens_on_Hf": 0.4}}, "Si_O_Si_bridges": 43, "oxygens_on_one_Si": 10, "O_O_bonds": 0}, "structure_from_the_learned_potentials": {"cell_angstrom": [10.5, 10.5, 29.0], "elements": "O Si O O O O O O O O O O O Si Si Si O O Si Si O O O O Si Si O Si Si O Si O Si O O O O Si O Si Si O O O Si O O O O O Si O O O O O O O Si O Si O Si O O Si Si Si Si O O O O Hf O O O Hf O O O Hf O O Hf O O Hf Hf O O Hf O O O O Hf O O O O Hf Hf O Hf O Hf Hf O Hf O O O Hf O O Hf O O Hf O O O Hf Hf O Hf O O O O Hf Hf O O Hf O O O O O Hf O O O O Al Al Al Al O O Ca O O O O Ca Al O Al O O", "tags": "1001100011101111001100100000111001101100011111010110100111100001110011001211212221112211222111111221212222212112122211212211211122122112211122211111111111111111111", "positions_angstrom": [[5.691, 9.706, 14.38], [8.002, 7.991, 6.303], [7.133, 3.147, 7.674], [7.961, 6.497, 9.683], [1.366, 5.316, 10.674], [8.863, 3.274, 5.766], [6.727, 7.056, 5.916], [1.797, 2.548, 8.753], [9.119, 7.855, 13.125], [3.036, 2.222, 14.096], [3.689, 6.213, 11.374], [3.029, 1.208, 6.839], [0.425, 1.902, 12.933], [6.861, 0.274, 14.179], [0.922, 4.067, 11.607], [4.732, 4.949, 11.459], [7.755, 9.486, 5.642], [6.931, 1.698, 5.417], [3.644, 2.726, 12.705], [2.435, 8.863, 11.97], [6.109, 5.636, 8.049], [7.339, 0.576, 7.778], [10.411, 3.32, 10.584], [2.779, 5.827, 8.655], [5.842, 5.8, 6.462], [6.678, 1.872, 8.544], [9.803, 2.257, 8.222], [6.895, 0.259, 6.219], [4.615, 9.061, 9.798], [0.607, 0.916, 15.523], [0.107, 4.897, 14.482], [10.271, 7.116, 8.434], [10.006, 3.238, 6.904], [1.002, 8.066, 11.834], [4.554, 1.671, 11.846], [5.298, 10.439, 6.221], [6.189, 5.458, 10.924], [5.945, 0.991, 11.323], [10.113, 4.796, 7.349], [2.876, 5.554, 7.055], [8.895, 7.682, 9.093], [6.802, 1.862, 10.18], [2.32, 3.288, 11.902], [5.57, 10.068, 10.634], [9.957, 8.57, 11.909], [2.029, 10.433, 12.191], [8.03, 8.326, 7.888], [4.016, 4.208, 10.176], [1.516, 6.285, 6.47], [6.629, 1.597, 15.085], [0.591, 0.659, 11.945], [4.183, 9.732, 8.387], [6.916, 0.741, 12.597], [0.881, 2.665, 6.254], [4.234, 6.1, 6.332], [9.254, 8.497, 10.437], [5.893, 6.688, 13.882], [3.239, 8.754, 10.564], [2.868, 5.417, 10.166], [3.01, 3.944, 6.862], [10.464, 6.344, 7.01], [6.355, 4.455, 5.647], [4.367, 0.51, 7.425], [0.163, 4.722, 12.86], [0.448, 0.88, 10.326], [6.366, 6.33, 9.494], [2.219, 2.569, 7.173], [7.271, 3.165, 6.061], [0.356, 2.237, 9.466], [5.484, 7.683, 9.574], [9.401, 7.14, 6.004], [5.075, 1.674, 8.327], [6.593, 6.277, 17.622], [9.176, 10.095, 23.155], [3.727, 7.324, 19.59], [0.462, 7.187, 20.007], [5.676, 8.632, 21.761], [9.248, 5.718, 19.553], [2.176, 0.855, 21.575], [2.176, 3.38, 21.763], [7.426, 0.889, 23.53], [8.15, 5.53, 16.507], [2.095, 2.017, 17.964], [2.076, 4.552, 17.88], [7.425, 7.513, 22.051], [3.924, 6.14, 23.522], [4.155, 4.803, 19.332], [3.741, 3.265, 18.069], [2.176, 10.097, 23.156], [3.927, 8.947, 23.582], [9.174, 0.849, 21.572], [5.783, 0.848, 19.424], [7.482, 1.822, 19.984], [0.426, 1.974, 19.923], [9.475, 1.912, 17.816], [7.203, 7.408, 19.871], [0.45, 3.273, 18.287], [3.926, 0.889, 23.526], [2.176, 8.63, 21.764], [9.56, 4.733, 17.663], [5.676, 6.106, 21.57], [2.138, 5.918, 19.381], [3.926, 2.264, 22.056], [9.176, 3.375, 21.766], [5.676, 4.849, 23.152], [7.423, 3.699, 23.581], [3.924, 7.516, 22.053], [4.716, 8.034, 14.53], [7.425, 8.947, 23.578], [3.631, 8.562, 17.959], [4.014, 10.078, 19.272], [0.427, 3.696, 23.581], [7.536, 4.68, 19.705], [5.677, 10.098, 23.155], [9.177, 8.626, 21.763], [0.423, 6.137, 23.531], [7.38, 8.285, 17.853], [9.047, 5.355, 14.678], [9.179, 6.099, 21.57], [2.172, 0.598, 19.431], [2.17, 6.104, 21.572], [3.926, 3.699, 23.581], [0.451, 4.637, 19.82], [9.188, 0.658, 19.332], [0.425, 7.51, 22.056], [9.731, 9.685, 17.644], [5.966, 5.76, 19.497], [0.458, 9.894, 19.726], [0.426, 8.946, 23.583], [7.425, 6.14, 23.522], [2.047, 9.886, 17.599], [2.175, 4.848, 23.154], [7.425, 2.262, 22.056], [7.368, 10.065, 18.876], [3.92, 2.03, 19.907], [0.426, 2.261, 22.055], [5.676, 3.381, 21.761], [5.475, 8.684, 17.256], [9.204, 7.252, 18.236], [8.08, 7.688, 15.929], [5.678, 0.855, 21.574], [9.176, 4.847, 23.155], [0.424, 0.887, 23.527], [5.538, 1.948, 17.801], [1.124, 5.964, 15.065], [3.327, 8.36, 13.193], [5.949, 2.759, 16.23], [1.542, 7.332, 15.984], [0.13, 8.384, 18.684], [0.614, 10.067, 16.541], [8.32, 10.214, 14.697], [0.341, 8.605, 15.495], [7.686, 6.058, 12.895], [9.925, 10.115, 12.337], [3.256, 7.788, 15.98], [4.698, 4.032, 12.782], [7.361, 3.788, 16.223], [8.967, 1.958, 15.624], [1.32, 2.077, 14.462], [4.483, 3.676, 16.328], [9.107, 8.603, 14.816], [0.375, 3.446, 15.175], [1.534, 7.355, 17.825]]}, "structure_after_r2SCAN": {"cell_angstrom": [10.5, 10.5, 29.0], "elements": "O Si O O O O O O O O O O O Si Si Si O O Si Si O O O O Si Si O Si Si O Si O Si O O O O Si O Si Si O O O Si O O O O O Si O O O O O O O Si O Si O Si O O Si Si Si Si O O O O Hf O O O Hf O O O Hf O O Hf O O Hf Hf O O Hf O O O O Hf O O O O Hf Hf O Hf O Hf Hf O Hf O O O Hf O O Hf O O Hf O O O Hf Hf O Hf O O O O Hf Hf O O Hf O O O O O Hf O O O O Al Al Al Al O O Ca O O O O Ca Al O Al O O", "tags": "1001100011101111001100100000111001101100011111010110100111100001110011001211212221112211222111111221212222212112122211212211211122122112211122211111111111111111111", "positions_angstrom": [[5.745, 9.521, 14.02], [8.002, 7.991, 6.303], [7.133, 3.147, 7.674], [7.949, 6.518, 9.716], [1.359, 5.16, 10.603], [8.863, 3.274, 5.766], [6.727, 7.056, 5.916], [1.797, 2.548, 8.753], [9.104, 7.804, 13.0], [3.012, 2.141, 14.022], [3.644, 6.131, 11.372], [3.029, 1.208, 6.839], [0.433, 1.898, 12.829], [6.834, 0.166, 14.016], [0.935, 3.914, 11.557], [4.722, 4.899, 11.445], [7.755, 9.486, 5.642], [6.931, 1.698, 5.417], [3.648, 2.626, 12.634], [2.478, 8.812, 12.009], [6.109, 5.636, 8.049], [7.339, 0.576, 7.778], [10.371, 3.206, 10.566], [2.779, 5.827, 8.655], [5.842, 5.8, 6.462], [6.678, 1.872, 8.544], [9.803, 2.257, 8.222], [6.895, 0.259, 6.219], [4.636, 9.056, 9.789], [0.507, 0.836, 15.309], [0.055, 4.806, 14.393], [10.271, 7.116, 8.434], [10.006, 3.238, 6.904], [1.031, 8.038, 11.799], [4.578, 1.568, 11.81], [5.298, 10.439, 6.221], [6.172, 5.425, 10.897], [5.989, 0.966, 11.263], [10.113, 4.796, 7.349], [2.876, 5.554, 7.055], [8.895, 7.682, 9.093], [6.822, 1.891, 10.162], [2.356, 3.146, 11.774], [5.659, 10.048, 10.553], [9.991, 8.551, 11.851], [2.05, 10.383, 12.235], [8.03, 8.326, 7.888], [4.049, 4.163, 10.127], [1.516, 6.285, 6.47], [6.479, 1.433, 14.948], [0.631, 0.605, 11.903], [4.183, 9.732, 8.387], [7.013, 0.749, 12.491], [0.881, 2.665, 6.254], [4.234, 6.1, 6.332], [9.29, 8.538, 10.384], [5.851, 6.498, 13.823], [3.296, 8.757, 10.607], [2.865, 5.327, 10.141], [3.01, 3.944, 6.862], [10.464, 6.344, 7.01], [6.355, 4.455, 5.647], [4.367, 0.51, 7.425], [0.208, 4.599, 12.799], [0.531, 0.793, 10.271], [6.354, 6.323, 9.492], [2.219, 2.569, 7.173], [7.271, 3.165, 6.061], [0.365, 2.166, 9.443], [5.471, 7.666, 9.559], [9.401, 7.14, 6.004], [5.075, 1.674, 8.327], [6.43, 6.24, 17.353], [9.062, 10.07, 22.873], [3.66, 7.282, 19.31], [0.342, 7.134, 19.753], [5.562, 8.606, 21.48], [9.152, 5.665, 19.284], [2.062, 0.829, 21.293], [2.063, 3.355, 21.482], [7.312, 0.863, 23.249], [7.958, 5.446, 16.242], [1.99, 1.982, 17.65], [1.968, 4.54, 17.597], [7.311, 7.488, 21.77], [3.81, 6.114, 23.241], [4.022, 4.765, 19.081], [3.621, 3.247, 17.793], [2.062, 10.072, 22.874], [3.813, 8.922, 23.301], [9.06, 0.824, 21.29], [5.67, 0.835, 19.158], [7.386, 1.789, 19.699], [0.322, 1.944, 19.611], [9.354, 1.885, 17.531], [7.001, 7.429, 19.578], [0.34, 3.248, 17.952], [3.812, 0.864, 23.245], [2.062, 8.604, 21.482], [9.404, 4.714, 17.387], [5.563, 6.08, 21.288], [2.033, 5.877, 19.113], [3.812, 2.239, 21.774], [9.062, 3.35, 21.485], [5.562, 4.823, 22.87], [7.309, 3.674, 23.3], [3.81, 7.49, 21.771], [4.784, 7.906, 14.551], [7.311, 8.922, 23.296], [3.553, 8.524, 17.699], [3.956, 10.052, 18.972], [0.313, 3.671, 23.3], [7.409, 4.681, 19.442], [5.563, 10.073, 22.873], [9.064, 8.601, 21.482], [0.309, 6.112, 23.25], [7.253, 8.241, 17.607], [8.986, 5.246, 14.486], [9.065, 6.073, 21.289], [2.072, 0.582, 19.148], [2.056, 6.078, 21.291], [3.812, 3.673, 23.299], [0.345, 4.588, 19.516], [9.074, 0.643, 19.047], [0.311, 7.484, 21.775], [9.632, 9.646, 17.402], [5.821, 5.738, 19.233], [0.365, 9.859, 19.473], [0.312, 8.921, 23.301], [7.311, 6.115, 23.241], [1.973, 9.845, 17.348], [2.062, 4.822, 22.873], [7.311, 2.236, 21.775], [7.213, 10.05, 18.546], [3.784, 1.998, 19.626], [0.312, 2.236, 21.774], [5.562, 3.356, 21.479], [5.352, 8.604, 16.784], [9.066, 7.255, 18.042], [7.986, 7.6, 15.701], [5.564, 0.83, 21.292], [9.062, 4.821, 22.873], [0.31, 0.861, 23.245], [5.409, 1.95, 17.557], [1.056, 5.887, 14.938], [3.337, 8.273, 13.231], [5.815, 2.694, 15.972], [1.467, 7.27, 15.799], [0.009, 8.351, 18.465], [0.524, 10.0, 16.321], [8.287, 10.151, 14.585], [0.275, 8.532, 15.3], [7.661, 6.048, 12.74], [9.947, 10.089, 12.306], [3.171, 7.641, 15.835], [4.692, 3.931, 12.726], [7.238, 3.692, 15.908], [8.86, 1.9, 15.356], [1.298, 2.03, 14.381], [4.378, 3.658, 16.061], [9.053, 8.54, 14.667], [0.335, 3.377, 15.15], [1.414, 7.335, 17.62]]}, "run_times": ["melt and quench of 2 cells with the learned potential PET-MAD, 64 runs (163 atoms): 1,989 to 5,285 s each on 4 vCPUs (AMD EPYC, Intel Xeon).", "r²SCAN relaxation, 127 runs (163 atoms): 100 to 832 s each on 16 vCPUs (AMD EPYC, Intel Xeon).", "HSE06 single point, 4 runs (163 atoms): 403 to 799 s each on 16 vCPUs (AMD EPYC, Intel Xeon)."]}